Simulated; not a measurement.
{"formula": "BaMgO2", "space_group": "P3_121", "property": "band gap", "method": {"name": "HSE06, without phonons or spin–orbit coupling, but for the values that name the coupling", "program": "dft", "known_error": "In our tests on four oxides of alkali or alkaline-earth metals to which it gave over 4 eV, HSE06 was 1.0 to 1.7 eV narrower than the measured band gap."}, "notes": ["In hindsight, the tests on four oxides probably overstate HSE06's error by about a fifth, since for Li₂O and CaO they set its indirect gap against a measured one that is probably direct. With its direct gaps for those two, HSE06 is about 0.8 to 1.35 eV too narrow."], "structure": {"cell": {"a": 5.901, "c": 6.753}, "sites": [["Ba", "3a", 0.3453, 0, "1/3"], ["Mg", "3b", 0.4248, 0, "5/6"], ["O", "6c", 0.1308, 0.702, 0.9599]], "relaxed_in": "r²SCAN", "starting_structure": "a calculated one from the Materials Project"}, "values": {"band_gap_eV": 4.71, "gap_type": "indirect", "valence_top_at": "M", "conduction_bottom_at": "Γ", "least_direct_gap_eV": 4.82, "least_direct_gap_at": "Γ", "band_gap_with_spin_orbit_eV": 4.7}, "ground_state": {"method": "r²SCAN", "program": "dft", "energy_above_hull_meV_per_atom": 55, "band_gap_eV": 3.79, "magnetic_order": "none"}, "notes_on_the_results": {"notes": ["The gap with spin–orbit coupling is HSE06's, less the 0.01 eV that the coupling takes from the gap in r²SCAN on this structure."]}, "run_times": {"this_property": ["HSE06 single point with band energies (12 atoms, 36 k-points, bands at 3 k-points): 13 s on 16 vCPUs (Intel Xeon 6975P-C).", "r²SCAN+SOC single point with band energies (12 atoms, 4×4×4 k-mesh, with a search for the band edges over many further k-points): 21 s on 16 vCPUs (AMD EPYC).", "Together these used 9.1 vCPU-minutes.", "Of these, the runs added for a study of the band edges with spin–orbit coupling (methods run: r²SCAN+SOC) used 5.6 vCPU-minutes.", "A calculation may also rest on runs that weren't added for it."]}}